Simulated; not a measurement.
{"formula": "Zr5Ti7O24", "space_group": "Pc", "property": "doping limits", "method": {"name": "r²SCAN supercells of the charged native defects, at one k-point, corrected for their size, and set against HSE06's band edges", "program": "VASP 6.6.1, with our DFT code for the band edges and the permittivity, and pydefect 0.10.1 for the correction", "known_error": "Where two crystals' limits differed by 0.75 eV or more, the one with the lower value had reached the higher measured carrier density in 26 of 26 p-type pairs, mostly against three oxides, and 36 of 47 n-type ones, and in wide gaps the limits can be too hopeful by 0.7 eV or more."}, "notes": ["A limit is the Fermi level at which the first of these native defects costs nothing, and says nothing of whether a dopant dissolves or is shallow.", "The remaining notes are on the crystal's structure and ground state.", "In a wide-gap oxide of Ti, V, Nb, Ta, Mo or W, the gap in r²SCAN is typically 0 to 15% below the measured edge of absorption, by our tests."], "caution": "Some of these results are doubtful; see the notes after them.", "values": {"host_band_gap_eV": 4.84, "p_type_limit_above_valence_band_eV": 1.81, "n_type_limit_below_conduction_band_eV": null, "growth_for_these_limits": "the best for each doping", "are_only_lower_bounds": true}, "structure": {"cell": {"a": 5.352, "b": 14.392, "c": 11.375, "beta": 118.16}, "sites": [["Zr", "2a", 0, 0.0793, 0], ["Zr", "2a", -0.0001, 0.2516, 0.466], ["Zr", "2a", 0.2874, 0.2568, 0.2207], ["Zr", "2a", 0.4994, 0.2549, 0.9707], ["Zr", "2a", 0.7786, 0.251, 0.7159], ["Ti", "2a", 0.2982, 0.4179, 0.6835], ["Ti", "2a", 0.3534, 0.0835, 0.7489], ["Ti", "2a", 0.4155, 0.4204, 0.4347], ["Ti", "2a", 0.4724, 0.0847, 0.4928], ["Ti", "2a", 0.8022, 0.4223, 0.1843], ["Ti", "2a", 0.8403, 0.0845, 0.2418], ["Ti", "2a", 0.9175, 0.419, 0.9337], ["O", "2a", 0.0141, 0.3302, 0.6259], ["O", "2a", 0.0565, 0.34, 0.328], ["O", "2a", 0.072, 0.0065, 0.1698], ["O", "2a", 0.0834, 0.3317, 0.8738], ["O", "2a", 0.0777, 0.0225, 0.4038], ["O", "2a", 0.1894, 0.4887, 0.5177], ["O", "2a", 0.1939, 0.1678, 0.8156], ["O", "2a", 0.198, 0.4902, 0.2686], ["O", "2a", 0.2263, 0.1692, 0.3536], ["O", "2a", 0.2847, 0.1814, 0.065], ["O", "2a", 0.3235, 0.1621, 0.6029], ["O", "2a", 0.4477, 0.3372, 0.5779], ["O", "2a", 0.5115, 0.3382, 0.1253], ["O", "2a", 0.5539, 0.3383, 0.8287], ["O", "2a", 0.5504, 0.0024, 0.6509], ["O", "2a", 0.5774, 0.0079, 0.909], ["O", "2a", 0.5922, 0.3347, 0.3775], ["O", "2a", 0.6928, 0.4904, 0.0182], ["O", "2a", 0.6956, 0.4869, 0.7674], ["O", "2a", 0.6945, 0.1738, 0.3105], ["O", "2a", 0.7139, 0.1636, 0.8478], ["O", "2a", 0.7669, 0.1699, 0.5606], ["O", "2a", 0.8276, 0.1657, 0.1039], ["O", "2a", 0.9457, 0.339, 0.0776]], "relaxed_in": "r²SCAN", "starting_structure": "a calculated one from the Materials Project"}, "ground_state": {"method": "r²SCAN", "program": "our DFT code", "energy_above_hull_meV_per_atom": 13, "magnetic_order": "none"}, "notes_on_the_results": {"notes": ["The limits are from vacancies of Zr, Ti and O; interstitial Zr, Ti and O; the antisites O on Zr, O on Ti, Zr on O and Ti on O. Of the sites of Zr, Ti and O, only three each were calculated. Net charges are in brackets, with any spin. With its electrons paired, each is taken at its usual charges, or, if it has none, at growing charges of both signs, up to one that is too great for it, and beyond 4 only as far as its ions' full charges lead. Unpaired electrons are tried where one of those states has a level for them. A listed state needn't be the defect's stable one anywhere in the gap, and at a high charge may include carriers that the host traps beside it. The supercell has 144 atoms, and its images lie 10.7 Å apart. There, at one mean-value k-point, away from Γ, VASP relaxed 145 defect structures with PBEsol, and then, with r²SCAN, each defect's best at each charge that it held. A relaxation stops, often at its first step in the second functional, once it is predicted to gain under 4 meV more in the first or 8 meV in the second, and that gain is counted. One that runs out of steps may have up to 50 meV left. The size correction (after Kumagai and Oba) uses a static permittivity of 22 to 65 by axis.", "Aligned by the mean electrostatic potential, HSE06's valence-band top lies 0.68 eV below r²SCAN's, and its conduction-band bottom 0.60 eV above r²SCAN's, whose gap is 3.55 eV with the supercell's settings. HSE06 can make a gap this wide too narrow, and both limits too hopeful. In our tests the limits were up to 0.7 eV too hopeful in main-group oxides and nitrides, and the gaps fell shortest in salts, while those of titanates and a tantalate were about right. The chemical potentials are bounded by the crystal's competing phases, calculated in our DFT code with r²SCAN at 0 K, and by O₂ at 1000 K and 1 bar, with free energies from CODATA and the NIST-JANAF tables. Any lower form of its own formula is ignored. These energies put the crystal 13 meV per atom above its competing phases of other formulas, which is within the functional's error, so it is taken as level with them, which narrows the chemical potentials' range or fixes them.", "p-type limit: 1.81 eV, counted from the valence-band top into the gap. With the Fermi level there, interstitial Ti (4+) costs nothing. This is with chemical potentials, counted from the elements at 0 K, of −9.03 eV for Zr, −7.78 eV for Ti and −1.10 eV for O, in equilibrium with O₂ gas at 1000 K and 1 bar, solid TiO₂ from the Materials Project and solid ZrO₂ from the Materials Project.", "In that growth, with the Fermi level at the valence-band top, the formation energies, in the order in which the donors would pin it, are −7.26 eV for interstitial Ti (4+), −7.83 eV for interstitial Ti (5+, spin 1/2), −8.73 eV for Ti on O (6+), −2.75 eV for the O vacancy (2+), −5.21 eV for interstitial Zr (4+), −3.74 eV for interstitial Ti (3+, spin 1/2), −3.57 eV for the O vacancy (3+, spin 1/2), −5.57 eV for Ti on O (5+, spin 1/2), −6.27 eV for Zr on O (6+), −5.04 eV for interstitial Zr (5+, spin 1/2), −3.03 eV for Zr on O (5+, spin 1/2), −1.56 eV for interstitial Zr (3+, spin 1/2), −1.17 eV for Ti on O (4+), 0.90 eV for Zr on O (4+), 2.14 eV for O on Ti (5+, spin 1/2), 2.13 eV for Ti on O (3+, spin 1/2), 2.91 eV for O on Ti (4+, spin 1), 0.86 eV for the O vacancy (+, spin 1/2), 3.70 eV for O on Zr (4+), 4.23 eV for O on Zr (3+, spin 1/2), 4.47 eV for O on Ti (3+, spin 1/2), 4.63 eV for Zr on O (3+, spin 1/2), 5.29 eV for O on Zr (2+, spin 1), 5.61 eV for O on Ti (2+), 5.82 eV for Ti on O (2+, spin 1), 8.22 eV for Zr on O (2+), 6.18 eV for O on Zr (+, spin 1/2), 6.68 eV for O on Ti (+, spin 1/2) and 9.59 eV for Ti on O (+, spin 1/2). Where a defect costs more at a greater charge, by these energies it never takes that charge with the Fermi level in the gap. Interstitial Ti (4+) has 6 O at 1.85 to 2.03 Å.", "n-type limit: not settled, since the atoms didn't settle around one form of O on Zr (6−), which might pin first. The structures that did settle put it at 0.16 eV or more, counted from the conduction-band bottom into the gap. With the Fermi level at that value, the Zr vacancy (4−) costs nothing. This is with chemical potentials, counted from the elements at 0 K, of −3.22 eV for Zr, −1.98 eV for Ti and −4.00 eV for O, in equilibrium with solid TiO₂ from the Materials Project, solid ZrO₂ from the Materials Project and solid Ti₅O₉.", "In that growth, with the Fermi level at the conduction-band bottom, the formation energies, in the order in which the acceptors would pin it, are −0.62 eV for the Zr vacancy (4−), −0.27 eV for interstitial O (3−, spin 1/2), −0.28 eV for the Ti vacancy (4−), 0.48 eV for O on Zr (7−, spin 1/2), 0.83 eV for O on Zr (6−), 0.92 eV for O on Ti (6−), 0.32 eV for interstitial O (2−), 3.41 eV for O on Zr (5−, spin 1/2), 3.78 eV for O on Ti (5−, spin 1/2), 2.84 eV for the Zr vacancy (3−, spin 1/2), 3.11 eV for the Ti vacancy (3−, spin 1/2), 4.60 eV for O on Zr (4−), 5.46 eV for O on Ti (4−), 7.03 eV for O on Zr (3−, spin 1/2), 7.82 eV for O on Ti (3−, spin 1/2), 3.29 eV for interstitial O (−, spin 1/2), 9.70 eV for O on Zr (2−), 10.00 eV for O on Ti (2−), 12.73 eV for O on Zr (−, spin 1/2) and 13.04 eV for O on Ti (−, spin 1/2). Around the Zr vacancy (4−), its 8 nearest O (at first 2.09 to 2.50 Å away) move about 0.2 Å outwards.", "Zr on O (2−), Zr on O (−), Ti on O (2−) and Ti on O (−) are left out, since each doesn't hold that charge here, and gives electrons to the conduction band or to distant atoms. Whether a defect holds a charge was tested only in PBEsol or r²SCAN, so a state that is left out might be held with the Fermi level between r²SCAN's band edge and HSE06's. Ti on Zr wasn't calculated, being neutral at the ions' usual charges. But such an added ion may take another charge, so a limit may be too hopeful. A hole or an electron in a wide orbital that is made of a band's own states is taken to move with that band's edge from r²SCAN to HSE06. The formation energies above include that change, which is 0.68 eV for interstitial Zr (5+, spin 1/2)."]}, "run_times": {"this_property": ["Our DFT code, r²SCAN single point (72 atoms, 20 k-points): 83 s on 4 vCPUs (Intel Xeon 6975P-C).", "Our DFT code, HSE06 single point with band energies (72 atoms, 8 k-points, bands at 3 k-points): 11 min on 32 vCPUs (Intel Xeon).", "Our DFT code, r²SCAN single point with band energies (72 atoms, 24 k-points, bands at 4 k-points): 99 s on 4 vCPUs (AMD EPYC 9R45).", "Our DFT code, r²SCAN DFPT Γ-point phonons, permittivity and Born charges with their ground state (72 atoms, 20 k-points, further k-points of its own for the field's response): 17 min on 16 vCPUs (AMD EPYC).", "pydefect, finite-size charge corrections, 197 runs: 2 to 4 s each on 4 vCPUs, summing to 9.8 min.", "Its runs, timed or not, include those on the perfect crystal, and any on an element, but not those behind its hull of competing phases."]}}